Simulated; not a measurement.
{"formula": "Ni2PtSi4", "space_group": "R-3m", "property": "optical response and colour of a metal", "method": {"name": "r²SCAN", "program": "dft", "known_error": "In our tests on 21 metals, its reflectance near 633 nm missed the measured one by 4 percentage points in the median, but by 19 to 28 in copper, TiN and AuAl₂, and in an earlier test by 38 in VN."}, "notes": ["The spectrum is that of independent particles, without local fields or spin–orbit coupling. The free electrons' damping isn't calculated, but taken as 0.1 eV. The transitions between bands are smeared by 0.1 eV, and their lifetimes, which would smooth peaks and dips, are left out.", "A reflectance is a flat surface's at normal incidence, and the colour is that of its mirror reflection in daylight. They and ε are means over polarisations. The film is free-standing and has that mean ε, and the sunlight is AM1.5G. The sphere is far smaller than the wavelength, and a value for a range is a mean over photon energy. The dip is the lowest clear local minimum from 390 to 750 nm, and its place is only rough.", "The lowest plasmon is taken as the first energy at which ε₁ rises through zero with an ε₂ under 2, or under 5 if that zero is sharp. The strongest peak of energy loss can lie far higher. Over 8 eV ε₁ often grazes zero, so the plasmon can be many eV wide, and another zero could have counted. Its energy hasn't been tested against measurement."], "values": {"unscreened_plasma_energy_of_free_electrons_eV": 6.41, "least_unscreened_plasma_energy_over_polarisations_eV": 4.22, "polarisation_of_plasmon_and_onset": "across c", "lowest_plasmon_eV": 19.67, "interband_onset_eV": null, "reflectance_percent": {"450 nm": 43, "550 nm": 44, "633 nm": 50, "650 nm": 51}, "permittivity_at_633_nm": {"ε1": -1.1, "ε2": 14}, "dip_in_reflectance": {"wavelength_nm": 490, "reflectance_percent": 40}, "interband_ε2": {"0.5 eV": 36, "0.75 eV": 14, "1 eV": 8.9, "1.25 eV": 14, "1.5 eV": 20, "2 eV": 13, "3 eV": 16, "5 eV": 10}, "plasmonic_quality_−ε1/ε2_at_633_nm": 0.08, "colour_CIELAB": {"L*": 72, "a*": 5, "b*": 2, "C*": 6}, "sunlight_absorbed_by_an_opaque_piece_percent": 42, "daylight_through_a_10_nm_film_percent": 35, "width_of_hyperbolic_range_eV": 0.0, "absorption_of_a_small_sphere_in_water_um2_per_um3": {"400 to 700 nm": 15, "700 to 1350 nm": 6.4}, "mean_interband_ε2_from_800_to_2500_nm": 16}, "structure": {"cell": {"a": 3.668, "c": 24.449}, "sites": [["Ni", "6c", 0, 0, 0.1029], ["Pt", "3a", 0, 0, 0], ["Si", "6c", 0, 0, 0.1964], ["Si", "6c", 0, 0, 0.3911]], "relaxed_in": "r²SCAN", "starting_structure": "a calculated one from the Alexandria database"}, "ground_state": {"method": "r²SCAN", "program": "dft", "energy_above_hull_meV_per_atom": 2, "magnetic_order": "none"}, "notes_on_the_results": {"notes": ["The free electrons' plasma energy is 6.41 eV (7.3 across c and 4.2 along c). The plasmon is given for light polarised across c, where the crystal conducts best. That polarisation's ε₁ first rises through zero at 2.33 eV, but with an ε₂ of 12 that is too damped to count as a plasmon. The lowest zero that is sharp, or has little loss, is the plasmon at 19.67 eV.", "Up to 8 eV, the mean ε₂ of the transitions between bands has local peaks of 20 at 1.5 eV and 19 at 3.3 eV. For light polarised across c, the ε₂ of the transitions between bands is already over 1 at 0.3 eV, the lowest energy that is looked at, so no onset is given. A clear window, in which it stays under 1 just above the plasmon, is looked for only where the plasmon lies under 5 eV.", "At 633 nm, by axis, ε is −2.9 + 14i across c and 2.3 + 14i along c. Depending on the polarisation, it reflects 52% across c and 45% along c, a contrast of 8 points by the unrounded values.", "Between 0.5 and 5 eV, a small sphere of it in water absorbs with its most prominent peak at 2.34 eV, where its cross-section for each volume is 17 μm² per μm³ and ε is 0.18 + 12i for the polarisation that absorbs most. By 5 eV that cross-section has risen further, to 51. The sphere's plasmon needs ε₁ near −3.5 and a small ε₂.", "From 3.34 eV to 4.71 eV, ε₁ is negative for one polarisation and positive for another, and that is the widest of several such stretches. But to count as hyperbolic it has to be larger in size than ε₂ in both, and no such range is 0.05 eV wide. Within that stretch it comes nearest at 3.89 eV, where ε is −3.3 + 11i across c and 4.2 + 15i along c."]}, "run_times": {"this_property": ["r²SCAN single point with independent-particle optics (7 atoms, 722 k-points, 46 empty bands): 22 min on 4 vCPUs (AMD EPYC)."]}}